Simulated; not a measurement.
{"formula": "Ba2CaGa2P4", "space_group": "C2/m", "property": "large polarons", "method": {"name": "r²SCAN+rVV10, by Fröhlich's model and Feynman's solution of it, from the band masses, the Born charges and the vibrations at Γ, with the response to a field in r²SCAN", "program": "dft", "known_error": "In our tests on six simple semiconductors and halides, the electrons' coupling lay within 20% of the value that follows from measurements in five (listed by Devreese, arXiv:cond-mat/0004497) and was half of it in CuCl (whose measured phonon we took from memory), and holes, edges of d or f bands and compounds of Pb, Bi or Po weren't tested."}, "notes": ["Masses are in electron masses, at the polar phonons' energy from each band edge, and α is the Fröhlich coupling. The model leaves out short-range forces, which can trap a carrier whatever its α.", "Here k is in the reciprocal vectors of the cell that is given."], "caution": "Some of these results are doubtful; see the notes after them.", "values": {"electron_frohlich_coupling": 0.74, "electron_polaron_binding_meV": 23, "electron_polaron_mass_m_e": 0.37, "hole_frohlich_coupling": null, "hole_polaron_binding_meV": null, "hole_polaron_mass_m_e": null, "mean_longitudinal_polar_phonon_meV": 31}, "structure": {"cell": {"a": 15.546, "b": 4.024, "c": 7.554, "beta": 109.68}, "sites": [["Ba", "4i", 0.1253, 0, 0.549], ["Ca", "2a", 0, 0, 0], ["Ga", "4i", 0.3331, 0, 0.0229], ["P", "4i", 0.2109, 0, 0.1758], ["P", "4i", 0.4757, 0, 0.2511]], "relaxed_in": "r²SCAN+rVV10", "starting_structure": "a calculated one from the Alexandria database"}, "ground_state": {"method": "r²SCAN+rVV10", "program": "dft", "energy_above_hull_meV_per_atom": 0, "magnetic_order": "none"}, "notes_on_the_results": {"notes": ["ε∞ is 9.45 and ε₀ is 18.9, and 1/ε∞ − 1/ε₀, as a mean over directions, is 0.0532. The longitudinal polar modes that screen most lie between 15 and 45 meV.", "Electrons, at the zone-boundary point k = (1, 0, 0): the conductivity mass is 0.31, and α uses ⟨√m⟩² = 0.42. Summed over the polar modes, α is 0.74, and with a mean phonon of 31 meV the length √(ħ/2mω) is 17.0 Å. The polaron is bound by 23.5 meV, and its mass is 0.37. With the band's anisotropy, the coupling is taken to add to the polaron's mass as α = 0.98 would in a round band. By direction and band, the masses run from about 0.13 to 1.5 or more, so one mass stands for them only roughly. Another valley at the zone-boundary point k = (1, 0, −0.5), 0.12 eV further from the gap, is left out.", "Holes, at a point near k = (0.92, 0.12, 0): the conductivity mass is 0.80, and α uses ⟨√m⟩² = 0.99. Summed over the polar modes, α is 1.11, and with a mean phonon of 32 meV the length √(ħ/2mω) is 11.0 Å. The polaron is bound by 36.1 meV, and its mass is 1.0. With the band's anisotropy, the coupling is taken to add to the polaron's mass as α = 1.41 would in a round band. By direction and band, the masses run from about 0.40 to 3.4 or more, so one mass stands for them only roughly. None of these numbers for the holes counts as a value, since in r²SCAN+rVV10 another valley at the zone-boundary point k = (1, 0, −0.5), or a flat stretch of the band, lies within 0.05 eV of their edge, and the model leaves that out.", "With so narrow a calculated gap, ε∞ and a light band's mass can be far off, and the polarons' values with them.", "The remaining notes are on the crystal's structure and ground state.", "In r²SCAN+rVV10, a gap as narrow as this crystal's is often half the real one, or less."]}, "run_times": {"this_property": ["r²SCAN+rVV10 finite-difference Γ-point phonons with their ground state (9 atoms, 200 k-points): 89 s on 16 vCPUs (AMD EPYC).", "r²SCAN DFPT permittivity and Born charges with their ground state (9 atoms, 200 k-points, further k-points of its own for the field's response): 2.0 min on 16 vCPUs (AMD EPYC).", "r²SCAN+rVV10 single point with band energies, 2 runs (9 atoms, 108 k-points): 8 s (bands at 105 k-points) and 11 s (bands at 393 k-points) on 16 vCPUs (AMD EPYC).", "r²SCAN+rVV10 single point with band energies, 6 runs (9 atoms, 108 k-points): from 10 s (bands at 1 k-point) to 12 s (bands at 16 k-points) on 4 vCPUs (AMD EPYC), summing to 65 s.", "Together these used 65 vCPU-minutes."]}}